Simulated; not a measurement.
{"formula": "ZrRh4Zn2In", "space_group": "P4/mmm", "property": "electric field gradients and quadrupole couplings", "method": {"name": "r²SCAN", "program": "dft", "known_error": "In our tests on 74 crystals, 83 quadrupole couplings of various elements lay typically 10% from the measured ones, and within 25% four times in five, though small ones can be far off."}, "notes": ["The gradients are for atoms at rest. Vzz is the tensor's principal value of largest size. A coupling is the size of eQVzz/h, for the isotope's tabulated quadrupole moment Q (Stone, IAEA, INDC(NDS)-0833, 2021). A site's number counts its element's sites in the structure's order.", "Spin–orbit coupling is left out, which can move the gradients at and beside In. In our tests it moved some heavy elements' by next to nothing, and Bi's in Bi₂Se₃ by over half."], "caution": "Some of these results are doubtful; see the notes after them.", "values": {"sites": {"Zr": {"Vzz_1e21_V_per_m2": 0.65, "asymmetry": 0.0, "isotope": "91Zr", "quadrupole_coupling_size_MHz": 2.75, "highest_NQR_line_MHz": 0.825}, "Rh": {"Vzz_1e21_V_per_m2": -3.06, "asymmetry": 0.58}, "Zn1": {"Vzz_1e21_V_per_m2": -0.82, "asymmetry": 0.0, "isotope": "67Zn", "quadrupole_coupling_size_MHz": 2.42, "highest_NQR_line_MHz": 0.725}, "Zn2": {"Vzz_1e21_V_per_m2": 1.16, "asymmetry": 0.0, "isotope": "67Zn", "quadrupole_coupling_size_MHz": 3.42, "highest_NQR_line_MHz": 1.03}, "In": {"Vzz_1e21_V_per_m2": 0.39, "asymmetry": 0.0, "Vzz_axis": "along c", "isotope": "115In", "quadrupole_coupling_size_MHz": 7.26, "highest_NQR_line_MHz": 1.21}}}, "structure": {"cell": {"a": 4.38, "c": 6.291}, "sites": [["Zr", "1a", 0, 0, 0], ["Rh", "4i", 0, 0.5, 0.2516], ["Zn", "1b", 0, 0, 0.5], ["Zn", "1c", 0.5, 0.5, 0], ["In", "1d", 0.5, 0.5, 0.5]], "relaxed_in": "r²SCAN", "starting_structure": "a calculated one from the Open Quantum Materials Database"}, "ground_state": {"method": "r²SCAN", "program": "dft", "energy_above_hull_meV_per_atom": 0, "magnetic_order": "none"}, "notes_on_the_results": {"notes": ["At In, a coarser mesh of k-points changes the gradient by 14%.", "By Löwdin's projections, In's p orbital along the axis of Vzz holds 0.84 electrons, and the two across it 0.86 each on average. These counts move charge from anions to cations, so they compare only between sites with like neighbours, and to about 0.03 electron. In our tests an imbalance of under 0.2 electron followed the gradient poorly.", "At Zr, Rh, Zn1 and Zn2, a coarser mesh of k-points may change the gradient by up to a quarter, or by 0.04 × 10²¹ V/m² where it is small."]}, "run_times": {"this_property": ["r²SCAN single point with electric field gradients (8 atoms, 3,042 k-points): 20 s on 16 vCPUs (AMD EPYC).", "r²SCAN single point with electric field gradients (8 atoms, 1,536 k-points): 25 s on 4 vCPUs (AMD EPYC).", "r²SCAN single point (8 atoms, 720 k-points): 22 s on 4 vCPUs (AMD EPYC).", "Together these used 8.5 vCPU-minutes."]}}